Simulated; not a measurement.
{"material": "amorphous Zn₄₉In₃₉Al₁₂ oxide", "nominal_atomic_percent": {"Al": 5.32, "In": 17.29, "O": 55.65, "Zn": 21.73}, "how_its_cells_were_made": "The learned potential PET-MAD-S 1.6 cooled 6 melts of about 99 atoms (starting temperature 2900 to 3400 K) at 63 to 75 K/ps, with its pressure corrected to DFT's, to 45% of their starting temperature, and then to 300 K in a few ps. VASP, in r²SCAN+rVV10 without spin, then relaxed each glass's atoms and volume at 0 K. Springs kept the hot anions from pairing. So fast a quench leaves more disorder than a real glass has, and the composition may really crystallise or unmix.", "cell": "Number 3 of 6. One cell's values scatter about the glass's.", "atoms_in_the_cell": {"Al": 6, "In": 18, "O": 58, "Zn": 22}, "structure": {"method": "A learned potential's quench, last relaxed in r²SCAN+rVV10 by our DFT code.", "cubic_cell_side_angstrom": 10.847, "positions_angstrom": {"Al": [[3.29, 10.26, 5.65], [10.02, 6.45, 4.14], [3.08, 6.68, 1.75], [0.26, 3.09, 1.54], [3.14, 1.45, 1.12], [6.27, 1.94, 2.44]], "In": [[7.41, 1.9, 4.98], [8.13, 4.77, 2.13], [2.1, 4.84, 4.9], [5.35, 5.79, 10.54], [2.7, 3.99, 10.15], [1.01, 0.75, 3.5], [0.39, 4.1, 7.57], [9.12, 9.56, 5.9], [8.61, 5.95, 10.01], [7.14, 7.01, 5.23], [8.84, 2.38, 9.92], [1.38, 9.4, 8.05], [6.82, 10.45, 0.04], [6.34, 7.62, 8.09], [0.15, 1.19, 6.73], [4.19, 2.0, 5.39], [6.63, 1.09, 7.94], [1.2, 8.47, 4.07]], "O": [[7.83, 1.04, 3.09], [1.75, 7.34, 0.67], [4.64, 2.29, 1.56], [6.62, 5.12, 6.18], [9.6, 5.31, 8.0], [8.68, 4.17, 0.16], [7.66, 8.96, 4.48], [8.71, 9.97, 1.22], [2.02, 9.14, 5.96], [4.84, 3.91, 9.53], [0.45, 10.03, 10.18], [3.9, 3.81, 4.38], [10.4, 1.83, 0.42], [2.96, 9.54, 9.47], [2.18, 4.7, 8.3], [0.04, 5.28, 5.14], [5.57, 1.31, 4.0], [4.42, 9.54, 4.51], [8.19, 0.34, 9.39], [10.21, 4.45, 2.5], [5.8, 2.58, 6.55], [10.46, 0.15, 5.05], [6.02, 9.53, 1.85], [4.5, 7.46, 0.93], [6.85, 5.79, 8.98], [10.21, 9.98, 7.64], [3.72, 5.06, 0.88], [7.51, 2.99, 8.45], [5.35, 0.78, 9.55], [8.28, 7.77, 7.02], [4.36, 6.87, 8.91], [7.04, 1.71, 0.75], [7.45, 0.15, 6.27], [0.99, 7.32, 8.12], [0.67, 9.8, 2.5], [9.0, 2.92, 5.77], [5.59, 6.58, 3.74], [10.53, 2.33, 8.49], [2.59, 0.79, 4.79], [10.35, 7.84, 5.25], [5.58, 8.07, 6.27], [8.38, 5.97, 3.91], [9.72, 7.67, 10.4], [1.78, 0.64, 7.92], [6.29, 8.78, 9.77], [10.43, 2.1, 2.99], [3.01, 6.37, 5.85], [6.76, 3.56, 3.13], [7.1, 6.22, 0.97], [10.64, 7.24, 2.69], [2.21, 5.42, 2.85], [1.1, 3.04, 5.87], [2.67, 1.86, 10.31], [0.89, 4.32, 0.33], [1.95, 2.38, 2.09], [2.98, 7.93, 3.09], [3.14, 10.61, 1.42], [4.38, 0.2, 6.8]], "Zn": [[5.58, 2.48, 10.54], [4.19, 9.57, 2.6], [3.45, 3.82, 2.42], [6.04, 9.87, 5.5], [10.08, 8.65, 1.45], [4.16, 7.51, 4.81], [3.6, 0.45, 8.75], [8.24, 4.25, 6.98], [0.61, 5.77, 1.65], [4.35, 8.5, 10.11], [1.84, 9.47, 0.57], [10.13, 7.05, 7.13], [9.5, 9.75, 9.49], [0.73, 7.17, 9.97], [5.87, 4.17, 7.86], [5.7, 4.69, 4.42], [6.12, 7.53, 2.06], [2.9, 6.46, 7.74], [7.59, 9.95, 2.9], [0.84, 1.13, 9.77], [10.27, 3.47, 4.42], [9.28, 0.94, 1.79]]}}, "density": {"method": "The volume that VASP's r²SCAN+rVV10 gave after the learned potential's quench.", "known_error": "It was 4% from the measured density (root mean square) in 45 oxide glasses and dense films.", "g_per_cm3": 5.98}, "thermal_conductivity": {"method": "Calculated by the harmonic theory of Allen and Feldman, in r²SCAN+rVV10 without spin, by our plane-wave PAW DFT code. That relaxed the cell's atoms again at its volume, to 0.003 eV/Å, and found its force constants by perturbation theory, at 500 eV and Γ. They were interpolated to 4×4×4 wavevectors, with the long-ranged forces of the Born charges. A mode's diffusivity sums its couplings to the others by the heat flux, and we gave that sum's delta function a Gaussian's standard deviation of 0.98 meV, which is four spacings of the lower half of the modes. The modes have Bose–Einstein statistics, and the structure is frozen at every temperature. Anharmonicity, the long free paths of sound waves, any electrons' heat and a film's interfaces are left out.", "known_error": "It usually reads low, and it failed its check on films. For about 55 bulk oxide glasses at room temperature, it gave a median 0.8 of the measured value, and 0.65 to 1.1 for eight in ten. About a quarter of those were measured as diffusivities, which we multiplied by our own heat capacities. For 19 oxide and nitride films the median was 0.8 too, but that range was 0.5 to 1.6, and it predicted the changes between one laboratory's films no better than assuming none. In–Zn and In–Ga–Zn oxides read 0.45 to 0.75, and no oxide of Hf or Zr could be checked. Other temperatures are nearly unchecked, and the cold values can be much lower still, as Si₃N₄'s was at 100 K.", "at_300_k_w_per_m_k": 0.792, "along_x_y_and_z_at_300_k_w_per_m_k": [0.781, 0.775, 0.82], "by_temperature_w_per_m_k": {"100 K": 0.451, "150 K": 0.589, "200 K": 0.684, "250 K": 0.748, "300 K": 0.792, "400 K": 0.845, "500 K": 0.873, "600 K": 0.89}}, "dielectric_response": {"method": "Perturbation theory in r²SCAN+rVV10 by our DFT code, on a shifted 2×2×2 mesh, with the ions' part from the harmonic modes at Γ. One soft mode can dominate that part in a cell.", "known_error": "These weren't themselves checked against measurements. In 356 oxide cells both constants were a median 2% above those of a method in VASP, whose static constant erred by about 25% against measured oxides. That one was 1.6 to 1.8 times too high for five of nine films with much La or Zr, and only 0.4 to 0.6 of the four highest measured constants, those of Nb₂O₅, SrTa₂O₆, LaLuO₃ and a bismuth borate.", "electronic_dielectric_constant": 4.25, "static_dielectric_constant": 14.4, "mean_born_charges_e": {"Al": 2.77, "In": 3.18, "O": -2.09, "Zn": 2.16}}, "run_times": ["r²SCAN+rVV10 relaxation, perturbation theory with a field and Allen–Feldman sums in our DFT code (104 atoms): 724 s on 16 vCPUs (AMD EPYC)."]}